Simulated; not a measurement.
{"formula": "BaCuAgSb2", "space_group": "I-4m2", "property": "Mössbauer parameters", "of": {"nucleus": "121Sb"}, "method": {"name": "r²SCAN+rVV10", "program": "dft", "known_error": "In our tests its isomer shifts missed 16 measured ones by 0.5 mm/s on average, and its quadrupole couplings missed 83 measured ones of various elements, three of them Sb's, by 10% in the median."}, "notes": ["The parameters are for atoms at rest. Velocities are for the γ ray of 37.13 keV. The coupling is eQVzz, for the ground level's tabulated quadrupole moment Q of −543 mb (Stone, IAEA, INDC(NDS)-0833, 2021).", "The isomer shift is against InSb, from the density at the nucleus by a straight line that is fitted to the measured shifts of 16 sites. In our tests that line put InSb itself at +0.47 mm/s, and not at zero. How well it ranks similar crystals hasn't been tested.", "Spin–orbit coupling is left out, which can move the gradients at and beside Sb. In our tests it moved some heavy elements' by next to nothing, and Bi's in Bi₂Se₃ by over half."], "structure": {"cell": {"a": 4.743, "c": 11.366}, "sites": [["Ba", "2a", 0, 0, 0], ["Cu", "2c", 0, 0.5, 0.25], ["Ag", "2d", 0, 0.5, 0.75], ["Sb", "4e", 0, 0, 0.3709]], "relaxed_in": "r²SCAN+rVV10", "starting_structure": "a calculated one from the Alexandria database"}, "values": {"sites": {"Sb": {"isomer_shift_mm_per_s": 0.44, "quadrupole_coupling_mm_per_s": -13.21, "Vzz_1e21_V_per_m2": 30.1, "asymmetry": 0.06, "Vzz_axis": "along c (towards a neighbouring Sb)"}}}, "ground_state": {"method": "r²SCAN+rVV10", "program": "dft", "energy_above_hull_meV_per_atom": 84, "magnetic_order": "none"}, "notes_on_the_results": {"notes": ["By Löwdin's projections, Sb's valence shell holds 1.63 s and 3.82 p electrons, of which the p orbital along the axis of Vzz holds 1.03 electrons, and the two across it 1.39 each on average. These counts move charge from anions to cations, so they compare only between sites with like neighbours, and to about 0.03 electron. In our tests such counts followed large changes of a gradient, but not always those of about 10%. In a few test crystals an s electron was worth about −19 mm/s of shift, and a p electron +1.", "The remaining notes are on the crystal's structure and ground state.", "The crystal lies 84 meV per atom above another structure of this formula, one from OQMD in space group P4/nmm."]}, "run_times": {"this_property": ["r²SCAN+rVV10 single point with electric field gradients (5 atoms, 3,200 k-points): 8 s on 16 vCPUs (AMD EPYC).", "r²SCAN+rVV10 single point with electric field gradients (5 atoms, 1,600 k-points): 57 s on 4 vCPUs (Intel Xeon).", "r²SCAN+rVV10 single point (5 atoms, 864 k-points): 57 s on 4 vCPUs (Intel Xeon).", "Together these used 9.7 vCPU-minutes."]}}